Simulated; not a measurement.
{"property": "adsorption energy", "adsorbate": "BuSH", "adsorbate_name": "butanethiol", "adsorbate_formula": "C4H10S", "surface": "bare NiAl(110)", "series": ["Adsorption of H2S and the thiols, RSH, on bare NiAl(110), changing the group R", "Adsorption of BuSH on bare silicides and aluminides, changing the compound"], "definition": "The energy of the slab with one adsorbate, less those of the relaxed clean slab and the free adsorbate, so that a negative one means binding. It has no zero-point, thermal or spin–orbit term.", "method": "Plane-wave PAW DFT, with a dipole correction and Gaussian smearing of 0.2 eV, extrapolated to none. r²SCAN+rVV10 relaxed the slabs at a cutoff of 570 eV with a shifted 2×2 mesh, and their energies are single points with a Γ-centred 3×3 mesh. rev-vdW-DF2 and vdW-DF2 each relaxed the lowest structure and its references again, with no search of its own (so a looser form may be lower in it) and with the slab scaled to its own lattice, at 510 eV (570 for vdW-DF2). The free adsorbate is in a box, at Γ with 0.01 eV of smearing, relaxed from a conformer that the learned potential OrbMol chose. The DFT code's cutoffs are the middle of a smooth edge, and its single points have its search for lower electronic states. The slab's runs have no spin.", "slab": "The slab was cut from the bulk crystal, with 4 atomic layers. The lowest 2 are held at the bulk's places. Its cell has 32 Ni and 32 Al, and one adsorbate on one side, which is 1.08 per nm².", "search": "The learned potential PET-MAD with D3 and another learned potential proposed poses from 240 starts and 48 further moves. DFT took a few steps in 10 trials, and went on to relax 4. The search was for the whole molecule, and didn't look for its reactions, whose products may lie much lower. Starts were put in contact, so a barrier may lie between the gas and a structure here.", "known_errors": "Against 16 measured energies of NH₃ and small organic molecules on Cu, Ag, Au and Pt, r²SCAN+rVV10 failed our check. It missed them by 0.22 eV on average (31% of their mean), always binding too strongly, and changes between like cases by 0.22 eV (42%). The other methods' errors in the energies were 11% in rev-vdW-DF2, 34% in vdW-DF2 and 55% in RPBE (4 cases). Against the RPA on its own structures, on Cu, Ru, Mo and TiN, r²SCAN+rVV10 bound molecules more strongly by 0.42 eV on average (44%, in 38 cases), and atoms and radicals by 0.45 eV (12%, in 17). rev-vdW-DF2 did so by 21% and 13%. In 70 random cases, two searches that were at least as thorough as this one differed by over 0.05 eV in five (by up to 1.2 eV, or about 50%), and in a sixth only one of them found a minimum with the molecule whole. So a lower structure is missed in a few per cent or more. In 25 cases, 1.3 to 2 times the area moved the energy by 0.02 eV on average (1%), and 0.19 at most. On ten metallic faces two more held layers moved CO's and O's energies by 0.06 eV on average (2%), and by 0.13 at most.", "adsorption_energy_eV": {"r²SCAN+rVV10": -0.97, "rev-vdW-DF2": -0.86, "vdW-DF2": -0.45}, "agreement": "The 3 functionals agree on the sign. They span 0.52 eV, or 54% of r²SCAN+rVV10's value.", "log10_of_the_desorption_rate_per_s": {"about": "Only an estimate, which takes the binding energy for the barrier. Its prefactor of 1e16 per second is assumed, and could be off by two or three powers of ten. Each 0.1 eV of error in the energy is about another, and r²SCAN+rVV10 mostly binds too strongly, so the true rate is probably higher, and may lie outside the range. A reaction may come first.", "150 °C": {"r²SCAN+rVV10": 4, "range_over_the_functionals": [4, 11]}, "300 °C": {"r²SCAN+rVV10": 7, "range_over_the_functionals": [7, 12]}}, "in_r²SCAN+rVV10": {"geometry": {"about": "A bond here is a distance within 0.4 Å of the sum of two covalent radii, or 0.3 Å with H.", "binding": "Its S is bonded to 1 Ni of the surface.", "bonds_to_the_surface": {"adsorbate S (which had bonds to 1 C and 1 H) to surface Ni": {"ang": [2.25], "bond_index_ICOBI": [0.3]}}, "height_of_its_lowest_S_over_the_outermost_Al_and_Ni_ang": 2.39, "its_most_changed_bonds_free_and_adsorbed_ang": {"S–C": [[1.82, 1.841]]}, "angles_free_and_adsorbed_deg": {"at its bonded S": [[96.6], [96.7]]}, "largest_move_in_the_slab_but_for_H_ang": {"Ni": 0.26}, "shortest_distance_to_its_periodic_images_ang": 4.98}, "parts_of_the_energy_eV": {"straining_the_slab": 0.25, "straining_the_adsorbate": 0.05, "between_its_periodic_images_without_the_slab": -0.01, "joining_the_two_in_those_shapes": -1.26}, "rVV10's_term_within_the_whole_eV": -0.42, "bader_charges_e": {"net_on_the_adsorbate's_atoms": 0.02, "at_its_closest_bonds_before_and_after": {"adsorbate S (which had bonds to 1 C and 1 H)": [0.0, -0.01], "surface Ni": [-1.81, -1.24]}}, "dipole_of_the_free_adsorbate_debye": 1.87, "work_function_clean_and_covered_eV": [4.87, 3.84], "d_band_centre_of_the_clean_site_from_the_fermi_level_eV": {"Ni": -1.65}, "other_relaxed_structures": [{"binding": "Its S is bonded to 1 Al of the surface.", "closest_bonds": ["adsorbate S (which had bonds to 1 C and 1 H) to surface Al, 2.57 Å"], "energy_from_the_same_zero_eV": -0.89}, {"binding": "Its S is bonded to 1 Al of the surface.", "closest_bonds": ["adsorbate S (which had bonds to 1 C and 1 H) to surface Al, 2.59 Å"], "energy_from_the_same_zero_eV": -0.85}], "structure": {"about": "In Å, from the slab's nearest atom, with z along the outward normal.", "cell_ang": [[11.43, 0.0, 0.0], [-5.715, 8.082, 0.0], [0.0, 0.0, 27.0]], "adsorbate": ["C 4.77 0.71 3.90", "C 3.40 1.35 3.79", "C 2.35 0.37 3.26", "C 0.98 1.01 3.16", "S -0.18 -0.08 2.24", "H 4.77 -0.13 4.60", "H 5.10 0.33 2.92", "H 5.52 1.43 4.24", "H 3.44 2.21 3.12", "H 3.08 1.74 4.76", "H 2.67 0.03 2.26", "H 2.30 -0.52 3.89", "H 1.03 1.98 2.65", "H 0.54 1.16 4.15", "H -1.31 0.59 2.55"], "nearest_atoms_of_the_slab": ["Ni 0.00 0.00 0.00", "Ni 2.90 -0.01 -0.25", "Al 1.47 2.03 -0.14", "Al -1.46 2.04 -0.12", "Ni 5.72 -0.01 -0.24", "Ni -2.89 -0.02 -0.27", "Al 4.31 2.02 -0.08", "Al -1.46 -2.06 -0.11", "Al 1.47 -2.06 -0.11", "Al 4.30 -2.05 -0.06", "Ni 0.01 4.02 -0.26", "Ni 2.86 4.02 -0.26"]}}, "as_the_other_functionals_relaxed_it": {"rev-vdW-DF2": {"lattice_longer_by_percent": 0.8, "bond_from_its_S_to_Ni_ang": 2.28}, "vdW-DF2": {"lattice_longer_by_percent": 2.8, "bond_from_its_S_to_Ni_ang": 2.54}}, "orbital_levels_from_the_vacuum_eV": {"about": "An empty level within 1.2 eV of the vacuum is left out.", "r²SCAN+rVV10": {"free_adsorbate": {"highest_filled": -5.72}}}, "runs_below": "They are those on the slab with its adsorbate, and any that ran out of memory. The references' had like inputs, and are left out with their warnings. The first steps were stopped after six on purpose, which the DFT code can call a failure.", "run_times": ["relaxations with a learned potential, and not DFT (79 atoms): 32 s on one shared H100.", "search for poses with the learned potential PET-MAD-S 1.6.0 and D3 (79 atoms): 583 s on 16 vCPUs (Intel Xeon).", "r²SCAN+rVV10 first steps from several poses in the DFT code, 3 runs (79 atoms): 434 to 787 s each on 8 vCPUs (AMD EPYC, Intel Xeon).", "r²SCAN+rVV10 relaxation, 4 runs (79 atoms): 46 to 171 s each on 8 vCPUs (AMD EPYC, Intel Xeon).", "r²SCAN+rVV10 single point, 4 runs (79 atoms): 274 to 738 s each on 8 vCPUs (AMD EPYC, Intel Xeon).", "rev-vdW-DF2 relaxation (79 atoms): 754 s on 8 vCPUs (Intel Xeon).", "rev-vdW-DF2 single point (79 atoms): 121 s on 8 vCPUs (Intel Xeon).", "vdW-DF2 relaxation (79 atoms): 381 s on 8 vCPUs (AMD EPYC).", "vdW-DF2 single point (79 atoms): 116 s on 8 vCPUs (AMD EPYC)."]}